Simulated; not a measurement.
{"formula": "Ca3Ta3WN8", "space_group": "R-3m", "property": "electric field gradients and quadrupole couplings", "method": {"name": "r²SCAN", "program": "dft", "known_error": "In our tests on 74 crystals, 83 quadrupole couplings of various elements lay typically 10% from the measured ones, and within 25% four times in five, though small ones can be far off."}, "notes": ["The gradients are for atoms at rest. Vzz is the tensor's principal value of largest size. A coupling is the size of eQVzz/h, for the isotope's tabulated quadrupole moment Q (Stone, IAEA, INDC(NDS)-0833, 2021). A site's number counts its element's sites in the structure's order.", "Spin–orbit coupling is left out, which can move the gradients at and beside Ta and W. In our tests it moved some heavy elements' by next to nothing, and Bi's in Bi₂Se₃ by over half.", "We haven't compared a gradient at W with measurement, so the known error doesn't cover it."], "caution": "Some of these results are doubtful; see the notes after them.", "values": {"sites": {"Ca": {"Vzz_1e21_V_per_m2": -3.31, "asymmetry": 0.23, "isotope": "43Ca", "quadrupole_coupling_size_MHz": 3.26, "highest_NQR_line_MHz": 0.696}, "Ta": {"Vzz_1e21_V_per_m2": -3.92, "asymmetry": 0.15, "isotope": "181Ta", "quadrupole_coupling_size_MHz": 300, "highest_NQR_line_MHz": 64.2}, "W": {"Vzz_1e21_V_per_m2": -8.5, "asymmetry": 0.0}, "N1": {"Vzz_1e21_V_per_m2": -0.55, "asymmetry": 0.0, "Vzz_axis": "along c", "isotope": "14N", "quadrupole_coupling_size_MHz": 0.271, "highest_NQR_line_MHz": 0.203}, "N2": {"Vzz_1e21_V_per_m2": -0.5, "asymmetry": 0.55, "Vzz_axis": "along c", "isotope": "14N", "quadrupole_coupling_size_MHz": 0.247, "highest_NQR_line_MHz": 0.219}}}, "structure": {"cell": {"a": 6.204, "c": 16.841}, "sites": [["Ca", "9d", 0.5, 0, 0.5], ["Ta", "9e", 0.5, 0, 0], ["W", "3a", 0, 0, 0], ["N", "6c", 0, 0, 0.2618], ["N", "18h", 0.1641, 0.8359, 0.0673]], "relaxed_in": "r²SCAN", "starting_structure": "a calculated one from the Alexandria database"}, "ground_state": {"method": "r²SCAN", "program": "dft", "energy_above_hull_meV_per_atom": 95, "magnetic_order": "none"}, "notes_on_the_results": {"notes": ["By Löwdin's projections, N1's p orbital along the axis of Vzz holds 1.44 electrons, and the two across it 1.42 each on average; N2's p orbital along the axis of Vzz holds 1.42 electrons, and the two across it 1.40 each on average. These counts move charge from anions to cations, so they compare only between sites with like neighbours, and to about 0.03 electron. In our tests an imbalance of under 0.2 electron followed the gradient poorly.", "At Ca, Ta and W, a coarser mesh of k-points may change the gradient by up to a quarter, or by 0.04 × 10²¹ V/m² where it is small."]}, "run_times": {"this_property": ["r²SCAN single point with electric field gradients (15 atoms, 10×10×10 k-mesh): 8 s on 16 vCPUs (AMD EPYC).", "r²SCAN single point with electric field gradients (15 atoms, 448 k-points): 15 s on 4 vCPUs (AMD EPYC).", "r²SCAN single point (15 atoms, 448 k-points): 20 s on 4 vCPUs (AMD EPYC).", "Together these used 4.5 vCPU-minutes."]}}